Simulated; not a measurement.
{"formula": "LiCaBr3", "space_group": "P2_1/m", "property": "spin–orbit splittings at the band edges", "method": {"name": "r²SCAN with spin–orbit coupling", "program": "dft", "known_error": "In our tests on 11 semiconductors with no atom heavier than tellurium, r²SCAN's split-off energies were typically 5% under the measured ones (in Carrier and Wei, arXiv:cond-mat/0403409), while its gaps are usually too narrow, and its spin splittings have had only one test against measurement (Sakano et al., arXiv:1205.3005)."}, "notes": ["The bands, and so the gap, were made self-consistent with spin–orbit coupling, with no atom moved.", "The crystal has an inversion, which with time reversal keeps every level twofold, so no band's spins are split.", "The remaining notes are on the crystal's structure and ground state.", "The gap of a halide in r²SCAN+rVV10 is typically 25 to 35% too narrow, by our tests."], "caution": "Some of these results are doubtful; see the notes after them.", "structure": {"cell": {"a": 6.818, "b": 4.261, "c": 9.981, "beta": 93.91}, "sites": [["Li", "2e", 0.147, 0.25, 0.4194], ["Ca", "2e", 0.3876, 0.25, 0.8286], ["Br", "2e", 0.025, 0.25, 0.6601], ["Br", "2e", 0.4849, 0.25, 0.3382], ["Br", "2e", 0.7463, 0.25, 0.0023]], "relaxed_in": "r²SCAN+rVV10", "starting_structure": "a calculated one from the Alexandria database"}, "values": {"r²SCAN_gap_without_the_coupling_eV": 5.23, "r²SCAN_gap_with_the_coupling_eV": 5.13, "valence_top_at": "Γ", "conduction_bottom_at": "Γ", "valence_spin_splitting_meV": 0, "valence_spin_splitting_coefficient_α_eV_Å": 0, "conduction_spin_splitting_meV": 0, "conduction_spin_splitting_coefficient_α_eV_Å": 0}, "ground_state": {"method": "r²SCAN+rVV10", "program": "dft", "energy_above_hull_meV_per_atom": 15, "magnetic_order": "none"}, "notes_on_the_results": {"notes": ["Without the coupling, the valence edge at Γ has three levels within 198 meV. With it, the second pair of levels there lies 126 meV lower than the first, and the third 261 meV lower. The closest fit to one threefold level has a split-off energy of 144 meV. That doesn't count as a value, since without the coupling another level lies only 64 meV beyond them, and may be among those pairs.", "Without the coupling, the conduction edge isn't a threefold level that lies clear of the other bands, so it gets no split-off energy.", "The remaining notes are on the crystal's structure and ground state.", "Learned potentials relaxed some other structures of this formula and put them higher, and DFT didn't calculate them, so one may still be lower."]}, "run_times": {"this_property": ["r²SCAN single point, 2 runs (10 atoms): 7 s (36 k-points) and 18 s (144 k-points) on 4 vCPUs (Intel Xeon).", "r²SCAN single point with band energies (10 atoms, 36 k-points, bands at 84 k-points): 14 s on 16 vCPUs (AMD EPYC).", "r²SCAN single point with band energies (10 atoms, 36 k-points, bands at 22 k-points): 13 s on 4 vCPUs (Intel Xeon).", "r²SCAN+SOC single point with band energies (10 atoms, 36 k-points, with a search for the band edges over many further k-points): 17 s on 16 vCPUs (Intel Xeon).", "Together these used 11 vCPU-minutes."]}}